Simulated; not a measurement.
{"formula": "TlNiGaO4", "space_group": "Imma", "property": "effective masses", "method": {"name": "r²SCAN+U without spin–orbit coupling or phonons, as the bare bands' conductivity masses, averaged over each edge's carriers at 300 K", "program": "The DFT code and BoltzTraP2 26.3.1", "known_error": "We have no test on magnets, whose masses depend strongly on the functional and the U."}, "notes": ["A carrier's mass is the harmonic mean over directions.", "The distance to the next band is the least at one k-point, among the states within 0.1 eV of the edge.", "The moments are held in their order, which a real crystal may have lost at 300 K. Another order, even of nearly the same energy, can halve or double a heavy mass.", "These masses can depend strongly on the U, and with the same U two codes differed by a quarter in one of our tests. Real carriers in such a crystal may hop as small polarons, which are left out.", "The remaining notes are on the crystal's structure and ground state.", "In our tests on oxides of divalent Mn or Ni, the gap in r²SCAN with a U was mostly too narrow, by up to 1.8 eV.", "r²SCAN+U can choose the wrong magnetic order, or give one to a crystal that really has none."], "caution": "Some of these results are doubtful; see the notes after them.", "values": {"electron_mass_mₑ": 0.21, "electron_masses_by_direction_mₑ": {"along c": 0.2, "along a": 0.21, "along b": 0.23}, "electron_density_of_states_mass_mₑ": 0.21, "effective_density_of_conduction_states_at_300_K_per_cm3": 2.4e+18, "distance_to_the_next_conduction_band_of_its_spin_eV": 2.38, "hole_mass_mₑ": 2.5, "hole_masses_by_direction_mₑ": {"along a": 0.9, "along b": 15, "along c": 28}, "hole_density_of_states_mass_mₑ": 6.4, "effective_density_of_valence_states_at_300_K_per_cm3": 4.1e+20, "distance_to_the_next_valence_band_of_its_spin_eV": 0.0}, "structure": {"cell": {"a": 6.147, "b": 6.23, "c": 8.635}, "sites": [["Tl", "4a", 0, 0, 0], ["Ni", "4c", 0.25, 0.25, 0.25], ["Ga", "4e", 0, 0.25, 0.6254], ["O", "8h", 0, 0.0081, 0.2581], ["O", "8i", 0.2385, 0.25, 0.4899]], "relaxed_in": "r²SCAN+U (U = 2.4 eV on Ni)", "starting_structure": "a calculated one from the Alexandria database"}, "ground_state": {"method": "r²SCAN+U", "program": "dft", "energy_above_hull_meV_per_atom": 103, "magnetic_order": "antiferromagnetic"}, "notes_on_the_results": {"notes": ["The gap of these bands, 0.89 eV, is well under HSE06's, 1.86, but HSE06 can overstate the gaps of such compounds, so either may be the nearer.", "The magnetic cell is twice as large as the crystal's primitive cell. That folds the bands, so the next band can be the same one, brought from another wavevector."]}, "run_times": {"this_property": ["r²SCAN+U single point with band energies, 6 runs (28 atoms, 108 k-points, spin-polarised): from 27 s (bands at 36 k-points) to 2.6 min (bands at 320 k-points) on 16 vCPUs (Intel Xeon), summing to 9.4 min.", "BoltzTraP2, band interpolation and Boltzmann transport (28 atoms, 14 bands, 542 irreducible k-points): 13 s on 4 vCPUs (Intel Xeon).", "Together these used 2.5 vCPU-hours."]}}